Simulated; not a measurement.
{"formula": "PbS", "space_group": "Fm-3m", "property": "the electronic and static permittivities, Born charges and optical vibrations at Γ", "method": {"name": "the dielectric response, starting from the crystal as relaxed in HSEsol", "program": "our DFT code", "run_in": "HSEsol", "as_run": ["Our DFT code calculated the response to a field and the vibrations at Γ by perturbation theory in HSEsol, for the relaxed crystal."], "by_quantity": ["birefringence: HSEsol, of the electrons alone, at long wavelengths; in size", "refractive index: HSEsol, of the electrons alone, at long wavelengths"], "in_general": "Perturbation theory gives the electronic permittivity and, except in most magnets, the Born charges. Where it can't take the ground state's functional, another stands in. Harmonic vibrations give the ions' part. Against measurements, r²SCAN's electronic permittivity was typically 5% off (HSE06's 2%), at worst 31% high or 66% low, and the top frequency 3%. Across 120 crystals, r²SCAN's static permittivity was typically 4% off below 20, and 21% above. Our DFT code gives the electrons' response and force constants. A repeat uses VASP. Our own scripts take slopes where runs give only forces or Berry phases, impose symmetry and sum rules, find the modes, and apply Gonze and Lee's formulas."}, "notes": ["Our DFT code calculated the response to a field and the vibrations at Γ by perturbation theory in HSEsol, for the relaxed crystal."], "values": {"electronic_permittivity": 14.64, "static_permittivity": 218.3, "refractive_index": 3.826, "birefringence": 0, "lowest_optical_vibration_at_Γ_in_cm⁻¹": 59, "highest_vibration_at_Γ_without_the_longitudinal_shift_in_cm⁻¹": 59, "highest_vibration_at_Γ_with_the_longitudinal_shift_in_cm⁻¹": 227}, "structure": {"cell": {"a": 5.895}, "sites": [["Pb", "4a", 0, 0, 0], ["S", "4b", 0.5, 0.5, 0.5]], "relaxed_in": "HSEsol", "starting_structure": "a measured one from the Crystallography Open Database"}, "notes_on_the_results": {"notes": ["Electronic permittivity ε∞, with the ions held: 14.64. Well below the gap and above the vibrations, the mean gives a refractive index of 3.826.", "Born charges in e, as means over directions: Pb +4.50, S −4.50.", "Static permittivity, with the ions free and the cell held: 218. The ions' part comes from the vibration at 59 cm⁻¹, whose kinetic energy is 87% S and 13% Pb.", "Optical vibrations at Γ, without the longitudinal shift, in cm⁻¹: 59* (×3). Those marked * are infrared-active. With the field that a long polar wave brings, the highest frequency in any direction is 227 cm⁻¹."]}, "run_times": {"this_calculation": ["Our DFT code, HSEsol DFPT Γ-point phonons with their ground state (2 atoms, 9×9×9 k-mesh): 2.6 min on 16 vCPUs (Intel Xeon).", "Our DFT code, HSEsol single point (2 atoms, 6×6×6 k-mesh): 5 s on 16 vCPUs (Intel Xeon).", "Our DFT code, HSEsol DFPT permittivity and Born charges with their ground state (2 atoms, 6×6×6 k-mesh, 8×8×8 non-uniform k-mesh for the field's response in a reduced basis, 3×3×3 k-mesh for the exact exchange in that response): 36 s on 16 vCPUs (Intel Xeon).", "Together these used 53 vCPU-minutes."]}}